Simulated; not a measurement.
{"formula": "Cd3ZnO4", "space_group": "Pmn2_1", "property": "relaxed structure and formation energy", "method": {"name": "r²SCAN", "program": "dft", "known_error": "On oxides and halides in our tests, it missed measured formation enthalpies by 0.07 eV per atom and volumes by 1% on average. Its competing phases and elements may have used any of our builds. Put on one zero, their energies agreed within 0.13 meV per atom in nine of ten, but about one magnetic run in fifty ended in another state."}, "notes": ["A learned potential took the relaxation's first steps, and DFT finished it. No distortion of lower symmetry was looked for, except any that an order of spins or orbitals brings, so the crystal may be unstable against one.", "The hull is built from a list of measured and predicted phases of these elements, in the same method. Most of those were relaxed by a learned potential and then loosely by DFT, which in a few left the potential's cell as it was.", "A label such as Cd1 counts that element's sites, in the structure's order.", "The formation energy is relative to hcp Cd, hcp Zn and O₂ molecules.", "Our list of phases has no other structure of this formula, so none was compared.", "The gap of an oxide of Zn, Cd, In or tetravalent Sn in r²SCAN is often half the real one."], "caution": "Some of these results are doubtful; see the notes after them.", "values": {"formation_energy_eV_per_atom": -1.289, "energy_above_hull_meV_per_atom": 62, "cohesive_energy_eV_per_atom": 3.3, "band_gap_eV": 0.27, "gap_is_direct": true, "least_direct_gap_eV": 0.27, "density_g_per_cm3": 6.45, "volume_Å3_per_atom": 15.02, "magnetic_order": "none", "dimensions_of_bonding": 3, "is_polar": true, "nearest_neighbours_Å": {"Zn–O": 1.97, "Cd–O": 2.18}, "neighbours": {"Cd1": "4 O (1 at 2.18, 2 at 2.21 and 1 at 2.22 Å) [CdO₄ tetrahedron, angles 106 to 117°]", "Cd2": "4 O at 2.18 to 2.22 Å [CdO₄ tetrahedron, angles 106 to 115°]", "Zn": "4 O (2 at 1.97 and 2 at 1.98 Å) [ZnO₄ tetrahedron]", "O1": "1 Zn at 1.97 Å and 3 Cd (2 at 2.19 and 1 at 2.22 Å)", "O2": "1 Zn at 1.97 Å and 3 Cd at 2.18 Å", "O3": "1 Zn at 1.98 Å and 3 Cd (1 at 2.20, 1 at 2.21 and 1 at 2.22 Å)"}, "shortest_distances_of_other_pairs_Å": {"Cd–Zn": 3.42, "Cd–Cd": 3.44}, "lowest_mixture_of_other_formulas": [{"formula": "CdO", "space_group": "Fm-3m", "share_of_atoms": 0.75, "formation_energy_eV_per_atom": -1.257, "structure_is_from": "the Materials Project"}, {"formula": "ZnO", "space_group": "P6_3mc", "share_of_atoms": 0.25, "formation_energy_eV_per_atom": -1.636, "structure_is_from": "the Materials Project"}], "energy_above_that_mixture_meV_per_atom": 62}, "measured": ["Measured on ZnCd3O4 (alloy, Fm-3m): optical gap 2.8 eV."], "structure": {"cell": {"a": 7.052, "b": 6.117, "c": 5.57}, "sites": [["Cd", "2a", 0, 0.1581, 0], ["Cd", "4b", 0.2477, 0.3307, 0.498], ["Zn", "2a", 0, 0.8292, 0.4963], ["O", "2a", 0, 0.1361, 0.6028], ["O", "2a", 0, 0.8259, 0.1433], ["O", "4b", 0.233, 0.6771, 0.6003]], "relaxed_in": "r²SCAN", "before_relaxation": {"source": "a calculated one from the Alexandria database", "space_group": "Pmn2_1", "cell": {"a": 7.146, "b": 6.197, "c": 5.703}, "sites": [["Cd", "2a", 0, 0.1586, 0], ["Cd", "4b", 0.2481, 0.3303, 0.4981], ["Zn", "2a", 0, 0.8293, 0.4975], ["O", "2a", 0, 0.1367, 0.6065], ["O", "2a", 0, 0.8266, 0.1468], ["O", "4b", 0.2331, 0.6767, 0.6042]]}}, "notes_on_the_results": {"notes": ["With a gap as narrow as this crystal's, r²SCAN can put the wrong valley lowest, as it does in Ge.", "Through its 4 O, each Cd shares corners with 8 Cd (Cd–O–Cd 102 to 110°) and 4 Zn. Through its 4 O, Zn shares corners with 12 Cd.", "The relaxed crystal is itself among the listed phases, one from Alexandria.", "No moments survive from a start with parallel spins.", "The band gap is direct, at Γ."]}, "run_times": {"relaxation_and_ground_state": ["The learned potential PET-MAD, first guess at the structure, which DFT may not use (16 atoms): 18 s on 4 vCPUs (AMD EPYC).", "r²SCAN single point, 5 runs (16 atoms): from 8 s (48 k-points, light settings) to 43 s (48 k-points, spin-polarised) on 4 vCPUs, summing to 2.0 min.", "r²SCAN relaxation (16 atoms, 72 k-points, 5 steps): 41 s on 4 vCPUs (Intel Xeon Platinum 8259CL).", "r²SCAN single point with band energies, 2 runs (16 atoms, 96 k-points): 24 s (bands at 4 k-points) and 49 s (bands at 116 k-points) on 4 vCPUs.", "Together these used 17 vCPU-minutes."]}}